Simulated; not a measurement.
{"formula": "NaPbYF6", "space_group": "P4_2nm", "property": "Bader charges", "method": {"name": "r²SCAN, with Bader's analysis of the density", "program": "our DFT code", "known_error": "In our tests on over 100 crystals, our DFT code's and VASP's mean charges of an element differed by 0.01 e in the median, and by about 0.3 e at most, in perchlorates, where our DFT code's match a calculation with all the electrons."}, "notes": ["A Bader charge is not an oxidation state: in a salt it's usually smaller, and in an alloy it also counts how the atoms share the space.", "Our own script averages the atoms' charges, and gives any maximum of the density on a bond between two like atoms of a non-metal or metalloid to those atoms.", "The values leave out spin–orbit coupling.", "The remaining notes are on the crystal's structure and ground state.", "The gap of a halide in r²SCAN is typically 25 to 35% too narrow, by our tests.", "With spin–orbit coupling a gap in r²SCAN is usually too narrow, so it needn't be nearer the real one than the gap without."], "values": {"mean_charges_e": {"Na": 0.91, "Pb": 1.62, "Y": 2.39, "F": -0.82}, "mean_basin_volumes_Å3": {"Na": 8.7, "Pb": 22.7, "Y": 12.6, "F": 18.4}}, "structure": {"cell": {"a": 5.311, "c": 10.969}, "sites": [["Na", "2a", 0, 0, 0], ["Pb", "2a", 0, 0, 0.3312], ["Y", "2a", 0, 0, 0.6645], ["F", "4c", 0.1796, 0.1796, 0.8216], ["F", "4c", 0.1955, 0.1955, 0.5188], ["F", "4c", 0.2082, 0.2082, 0.1624]], "relaxed_in": "r²SCAN", "starting_structure": "a calculated one from the Alexandria database"}, "ground_state": {"method": "r²SCAN", "program": "our DFT code", "energy_above_hull_meV_per_atom": 98, "magnetic_order": "none"}, "run_times": {"this_property": ["Our DFT code, r²SCAN single point with Bader charges (18 atoms, 128 k-points): 32 s on 4 vCPUs (Intel Xeon)."]}}